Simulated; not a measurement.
{"formula": "NaYTe2", "space_group": "R-3m", "property": "effective masses", "method": {"name": "r²SCAN+rVV10 without spin–orbit coupling or phonons, as the bare bands' conductivity masses, averaged over each edge's carriers at 300 K", "program": "The DFT code and BoltzTraP2 26.3.1", "known_error": "In our tests against HSE06 with spin–orbit coupling, r²SCAN's mean masses were 8% off for the electrons of 12 semiconductors and 13% off for the holes of nine, which were mostly too light."}, "notes": ["A carrier's mass is the harmonic mean over directions.", "The distance to the next band is the least at one k-point, among the states within 0.1 eV of the edge.", "Spin–orbit coupling on its heavy atoms can change the masses markedly.", "Spin–orbit coupling splits a degenerate valence top, and can make the holes' density-of-states mass lighter.", "Coordinates of k are in the reciprocal axes of the conventional cell.", "The remaining notes are on the crystal's structure and ground state.", "The gap in r²SCAN+rVV10 is typically 20 to 30% too narrow, by our tests.", "With spin–orbit coupling a gap in r²SCAN+rVV10 is usually too narrow, so it needn't be nearer the real one than the gap without."], "values": {"electron_mass_mₑ": 0.47, "electron_masses_by_direction_mₑ": {"in the ab plane": 0.42, "along c": 0.64}, "electron_density_of_states_mass_mₑ": 1.3, "effective_density_of_conduction_states_at_300_K_per_cm3": 3.7e+19, "conduction_bottom_at": "zone-boundary point k = (0, 0.5, 1)", "distance_to_the_next_conduction_band_eV": 1.98, "hole_mass_mₑ": 0.54, "hole_masses_by_direction_mₑ": {"in the ab plane": 0.39, "along c": 2.3}, "hole_density_of_states_mass_mₑ": 1.1, "effective_density_of_valence_states_at_300_K_per_cm3": 2.9e+19, "valence_top_at": "Γ", "distance_to_the_next_valence_band_eV": 0.0}, "structure": {"cell": {"a": 4.402, "c": 22.268}, "sites": [["Na", "3a", 0, 0, 0], ["Y", "3b", 0, 0, 0.5], ["Te", "6c", 0, 0, 0.2452]], "relaxed_in": "r²SCAN+rVV10", "starting_structure": "a calculated one, made by putting other elements into a structure from the Materials Project or the Crystallography Open Database and relaxing it with the learned potential PET-OMat"}, "ground_state": {"method": "r²SCAN+rVV10", "program": "dft", "energy_above_hull_meV_per_atom": 0, "magnetic_order": "none"}, "notes_on_the_results": {"notes": ["Two bands meet at the valence top, to within 5 meV."]}, "run_times": {"this_property": ["r²SCAN+rVV10 single point with band energies, 6 runs (4 atoms, 75 k-points): from 9 s (bands at 261 k-points) to 17 s (bands at 320 k-points) on 4 vCPUs, summing to 69 s.", "BoltzTraP2, band interpolation and Boltzmann transport (4 atoms, 4 bands, 758 irreducible k-points): 33 s on 4 vCPUs (AMD EPYC).", "Together these used 6.8 vCPU-minutes."]}}